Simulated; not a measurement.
{"formula": "Hf10FeSb5", "space_group": "I422", "property": "orbital make-up of the electronic states", "method": {"name": "r²SCAN, with Löwdin's projections of the states", "program": "our DFT code", "known_error": "In our tests on 61 crystals, our DFT code and VASP agreed within 0.05 eV on a centre and 1 point on a share nine times in ten, but another choice of orbitals often changes a share by 10 to 60% of itself, and typically moves a centre by 0.1 eV, or by 0.3 for an early metal's d and 0.7 for a metal's p."}, "notes": ["Our DFT code projects the states on free atoms' orbitals, made orthogonal by Löwdin's method, and our own script averages over energy, so counts and shares are approximate.", "A shell's centre is the mean energy of the middle 80% of its filled states, over all its element's atoms, and its marks are the means around their 10% and 90% points. Its count includes its share of the bonds, so a formally empty shell has one too.", "Energies are from the Fermi level, and states are counted down to −12 eV, or −17 for Hf 5d, Sb 5s and Sb 5p. A shell may have gaps between its marks, so its centre is a mean and needn't be a level. Weight in a distant band can pull a mark far out, and the centre too.", "Densities of states are of both spins, and are converged to about 5%, except beside narrow peaks and in dips. Those at the Fermi level are averaged over about 0.1 eV, so beside a steep edge they take in its tail.", "The rest of the states lies in shells that aren't named, such as most elements' outer s, or in no orbital, as between the atoms. Most metals' empty p shells aren't projected on, so their neighbours' counts and shares take in part of that weight.", "These states are calculated without spin–orbit coupling, which would split Hf 5d and Sb 5p.", "The remaining notes are on the crystal's structure and ground state.", "r²SCAN can give a metal moments that are too large, or that the real one lacks, and can choose the wrong order."], "caution": "The crystal's structure or ground state is in some doubt; see the notes after the results.", "values": {"filled_shells": {"Hf 5d": {"electrons_per_atom": 3.2, "centre_eV": -2.0, "lower_mark_eV": -6.1, "upper_mark_eV": -0.4}, "Fe 3d": {"electrons_per_atom": 6.7, "centre_eV": -2.41, "lower_mark_eV": -3.7, "upper_mark_eV": -0.6}, "Sb 5s": {"electrons_per_atom": 1.4, "centre_eV": -10.65, "lower_mark_eV": -11.5, "upper_mark_eV": -8.0}, "Sb 5p": {"electrons_per_atom": 3.5, "centre_eV": -4.09, "lower_mark_eV": -6.0, "upper_mark_eV": -2.2}}, "states_at_the_fermi_level_per_eV_per_atom": 0.63, "mean_states_per_eV_per_atom_in_ranges_from_the_fermi_level": {"−1.5 to 0 eV": 0.9, "−0.3 to 0 eV": 0.66, "0 to 0.3 eV": 0.52, "0 to 1.5 eV": 0.61}, "shares_at_the_fermi_level_percent": {"Hf 5d": 76, "Fe 3d": 11, "Sb 5p": 4, "Sb 5s": 1, "the rest": 8}, "states_at_the_fermi_level_per_eV_per_atom_of_its_element": {"Hf 5d": 0.77, "Fe 3d": 1.08, "Sb 5s": 0.011, "Sb 5p": 0.087}}, "structure": {"cell": {"a": 10.973, "c": 5.551}, "sites": [["Hf", "4c", 0, 0.5, 0], ["Hf", "16k", 0.0757, 0.216, 0.7595], ["Fe", "2a", 0, 0, 0], ["Sb", "2b", 0, 0, 0.5], ["Sb", "8j", 0.336, 0.836, 0.25]], "relaxed_in": "r²SCAN", "starting_structure": "a calculated one, made by putting other elements into a structure from the Materials Project or the Crystallography Open Database and relaxing it with the learned potential PET-OMat"}, "ground_state": {"method": "r²SCAN", "program": "our DFT code", "energy_above_hull_meV_per_atom": 0, "magnetic_order": "antiferromagnetic", "kind_of_order_is_decided_in_this_method": false}, "notes_on_the_results": {"notes": ["Within 1.5 eV of the Fermi level the density of states, per eV and atom and averaged over about 0.1 eV, is highest (1.30) at −1.00 eV. It stays above half of that from −1.38 to −0.18 eV. Within 1.5 eV of the Fermi level it is lowest (0.47) at +0.30 eV.", "The remaining notes are on the crystal's structure and ground state.", "The magnetic order is undecided, since the lowest states are too close to rank with confidence."]}, "run_times": {"this_property": ["Our DFT code, r²SCAN single point with density of states (32 atoms, 147 k-points, 845-point k-mesh for the density of states, spin-polarised): 86 min on 16 vCPUs (Intel Xeon)."]}}